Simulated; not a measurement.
{"step": "TiF* + H* → Ti* + HF*", "face": "γ-TiAl(110)", "about": "Part of a network of reactions for the thermal atomic layer deposition of TiAl on itself. The slab was cut from the crystal at rev-vdW-DF2's lattice (a = 2.808, c = 4.064 Å), and is 8.4 Å thick, with its lowest 57% of atoms held and Al outermost. Its indices are those of the usual four-atom cell, whose a is √2 times that one. In rev-vdW-DF2 it had the lowest surface energy, by only 1 to 3%, of 8 endings of 5 low-index faces that aren't polar, each in its smallest cell, at chemical potentials midway between those of the film's equilibria with its two neighbouring solids. In rev-vdW-DF2's tests of this slab with Cl, CO and an adatom, a finer k-mesh than the energies' moved an energy of adsorption by up to 0.02 eV (1.3%), a wider cell (where the site was the same) by 0.02 eV (1.4%), and more held layers by 0.09 eV (6.0%), where the percentages are of those energies' mean size. The film is taken to be this form of the crystal, though it may grow in another, or be amorphous. The clean slab has no moment in rev-vdW-DF2, but r²SCAN+rVV10 has a magnetic state that is 5 meV an atom lower, which isn't used.", "method": "Plane-wave PAW DFT in our DFT code. rev-vdW-DF2 made the structures and vibrations, from starts that learned potentials proposed, and r²SCAN+rVV10, optB88-vdW and RPBE are single points on those structures. optB88-vdW is close kin to rev-vdW-DF2, so their agreement shows little, and RPBE has no dispersion, so it binds large fragments too weakly. A star marks what is adsorbed. Each fragment is alone in its cell on a clean face, where a film that grows is crowded and rough. Energies are electronic, with no zero-point energy unless they say so. The slab is Al48Ti36, with its lowest 48 atoms held, in a cell of 1.37 nm² by 27.5 Å, with a dipole correction. Its k-mesh is 2×2 shifted for structures and 3×3 for energies, which are extrapolated from a Gaussian smearing of 0.2 eV. Each energy had a search for lower electronic states. rev-vdW-DF2's also tested for a magnet, and the other methods have spin only where it found one. Wavenumbers are with the slab held still, so by the reduced mass the stretch of a bond to one of its atoms is too low, by up to about half where that atom is much the lighter. Reactants and products are each at their lowest found, and apart, from runs that aren't among those timed here. Atoms count as bonded within 1.22 times the sum of their covalent radii plus 0.1 Å, and hollows of different stacking aren't told apart.", "search": "The learned potential PET-MAD began 18 scans and 40 guesses with the bonds half made, and refined the lowest, which it also tried at 24 other places. Another learned potential climbed from 32 copies of the lowest tops. DFT tried 2 of the lowest paths, and a lower one may exist. Moves between sites and conformers are taken to be faster than the step. One calculator jumped between all these structures, which is the likely cause of any warning on its trajectory's energy.", "known_errors": ["Against 15 barriers of small molecules on Ru, Rh, Ir and NiAl, derived from measurements (three are those of functionals that match molecular beams, one of them RPBE), the mean absolute error was 0.41 eV (46% of the mean size) in rev-vdW-DF2, 0.50 (55%) in r²SCAN+rVV10, 0.35 (39%) in optB88-vdW and 0.16 (18%) in RPBE. On average rev-vdW-DF2 put the 7 from the gas 0.56 eV (77%) too low, the 5 splittings on the surface 0.29 eV (31%) too low and the 3 recombinations 0.28 eV (22%) too high. In rev-vdW-DF2, 29 differences between them of over 0.2 eV (0.87 on average) were 58% off, and 86% had the right sign. So rev-vdW-DF2 missed our pass mark (0.2 eV and 25%, with differences under 50% off and 85% right in sign). RPBE met it. Trends between faces are barely tested. No measured case had a halogen, a precursor or a large ligand, or was on Mo or a silicide.", "In all 26 whole reactions that were checked against tabulated enthalpies (of metal halides, carbonyls and RuO₄), all four methods put the way from the gaseous precursor to the film too far uphill, by a mean 1.6 to 1.9 eV a molecule (47% to 57% of the mean size). Their spread doesn't show this error, and how it's shared among the steps is unknown.", "A random 162 steps were searched again on PET-MAD alone, about three times as hard and from another seed. In rev-vdW-DF2 its top was over 0.1 eV lower (about 14% of a typical barrier) in 24, and that much higher in 11. Only 10 of the lower ones were converged saddles that lead to the products, and those were at most 0.5 eV lower.", "As a test of the program alone, VASP made r²SCAN+rVV10 single points on the same structures for 1099 steps of smaller fragments without spin. Its barriers differed from our DFT code's by a mean 0.004 eV (0.6% of their mean size), and by at most 0.03."], "outcome": "The top is a saddle that was converged on DFT's forces, with a negative curvature along its mode. DFT relaxations from its two sides gave the structures before and after it. Those could stop at 0.05 eV/Å, so either may be a shelf and no true minimum. It's the highest point of a path of several stages, not all of which DFT followed.", "top_above_the_reactants_eV": {"rev-vdW-DF2": 2.48, "r²SCAN+rVV10": 2.68, "optB88-vdW": 2.54, "RPBE": 2.37, "range": "0.31 eV, 12% of their mean size (0.20 eV without RPBE)"}, "reaction_energy_eV": {"rev-vdW-DF2": 2.52, "r²SCAN+rVV10": 2.73, "optB88-vdW": 2.58, "RPBE": 2.37, "range": "0.36 eV, 14% of their mean size (0.21 eV without RPBE)", "signs": "agree"}, "rates": {"about": "By transition-state theory, at kT/h over the highest in free energy of the top and the two sides, with no tunnelling, diffusion or count of equivalent paths. Where two fragments meet, a constant is per site, and is to be multiplied by both coverages. The adsorbate's atoms vibrate harmonically on a rigid slab, with imaginary modes and those under 50 cm⁻¹ raised to that, which understates the entropy of what is loosely bound.", "°C": [200, 300, 400], "forward": {"rev-vdW-DF2_zero_point_change_to_the_top_eV": 0.04, "rev-vdW-DF2_prefactor_over_the_top_at_300_°C_per_s": "1.1e+13", "log10_rate_constant_per_s": {"rev-vdW-DF2": [-13.9, -9.1, -5.8], "r²SCAN+rVV10": [-16.0, -10.9, -7.3], "optB88-vdW": [-14.5, -9.6, -6.2], "RPBE": [-12.6, -8.1, -4.9], "range": [3.4, 2.8, 2.4], "range_without_RPBE": [2.1, 1.8, 1.5]}}, "backward": {"rev-vdW-DF2_zero_point_change_to_the_top_eV": 0.0, "rev-vdW-DF2_prefactor_over_the_top_at_300_°C_per_s": "7.9e+11", "log10_rate_constant_per_s": {"rev-vdW-DF2": [12.4, 12.3, 12.2], "r²SCAN+rVV10": [12.4, 12.3, 12.2], "optB88-vdW": [12.4, 12.3, 12.2], "RPBE": [12.0, 12.0, 11.9], "range": [0.4, 0.3, 0.3], "range_without_RPBE": [0.0, 0.0, 0.0]}}}, "in_rev-vdW-DF2": {"apart": {"TiF*": "Ti to 4 Al and 1 Ti", "H*": "H to 1 Al and 2 Ti", "Ti*": "Ti to 4 Al and 1 Ti", "HF*": "no bond to the slab"}, "along_the_path": {"before": {"eV_against_the_top_on_the_structures_mesh": -0.41, "parting_Ti1–F2_Å": 2.23, "forming_F2–H3_Å": 0.99, "bonded": "Ti to 4 Al and 1 Ti"}, "top": {"eV_against_the_top_on_the_structures_mesh": 0.0, "parting_Ti1–F2_Å": 4.33, "forming_F2–H3_Å": 0.97, "bonded": "Ti to 4 Al and 1 Ti"}, "after": {"eV_against_the_top_on_the_structures_mesh": -0.01, "parting_Ti1–F2_Å": 4.4, "forming_F2–H3_Å": 0.99, "bonded": "Ti to 4 Al and 1 Ti; F to 1 Al"}}, "at_the_top": {"bonds_to_the_slab_Å": {"Ti1–Ti(s)": [2.44], "Ti1–Al(s)": [2.74, 2.74, 2.75, 2.75]}, "own_bonds_Å": {"F2–H3": 0.97}, "bader_charge_e": 0.35, "bader_charges_e": {"Ti1": 0.52, "F2": -0.77, "H3": 0.6}, "work_function_eV": {"clean": 4.29, "with_it": 4.25}, "d_band_centre_of_the_bonded_atoms_when_clean_eV": 1.13, "moment_of_the_cell_μB": 0.52, "largest_move_of_a_slab_atom_Å": 0.11, "wavenumbers_cm-1": "35i 44 87 126 187 190 376 533 3206", "structure_Å": "Ti1 0.00 0.00 1.03; F2 -0.62 -4.08 2.34; H3 -0.08 -4.11 1.54; Ti(s) -0.01 0.01 -1.41; Al(s) 2.13 1.40 0.02; Al(s) -2.13 1.41 0.02; Al(s) -2.14 -1.38 0.01; Al(s) 2.14 -1.39 0.02"}}, "notes": ["In rev-vdW-DF2, r²SCAN+rVV10, optB88-vdW the top lies below the reactants or the products, so the barrier is only the rise to the higher of those."], "doubts": ["Some of these results are doubtful; see the notes after them."], "notes_on_the_results": {"doubts": ["TiF* has a moment, but r²SCAN+rVV10 would make the whole slab a magnet. So that method ran without spin, and its energy includes rev-vdW-DF2's change with spin, of -0.01 eV.", "TiF* has a moment in RPBE that differs from rev-vdW-DF2's by over 2 μB, so that energy may include the slab's own magnetism.", "Ti* has a moment, but r²SCAN+rVV10 would make the whole slab a magnet. So that method ran without spin, and its energy includes rev-vdW-DF2's change with spin, of -0.03 eV.", "The top has a moment, but r²SCAN+rVV10 would make the whole slab a magnet. So that method ran without spin, and its energy includes rev-vdW-DF2's change with spin, of -0.03 eV."]}, "run_times": ["a search for a fragment's poses with the learned potential PET-MAD (86 atoms): 173 s on 16 vCPUs (Intel Xeon).", "a search for a step's saddles with the learned potential PET-MAD (87 atoms): 1,466 s on 16 vCPUs (Intel Xeon).", "rev-vdW-DF2 search for a saddle and its ends in our DFT code, with the learned potential PET-MAD choosing the steps (87 atoms): 1,183 s on 16 vCPUs (AMD EPYC).", "rev-vdW-DF2 relaxation of a slab in our DFT code (84 atoms): 24 s on 16 vCPUs (AMD EPYC).", "rev-vdW-DF2 single point on a slab in our DFT code, with a search for lower electronic states, 4 runs (84 to 87 atoms): 22 to 315 s each on 16 vCPUs (AMD EPYC, Intel Xeon).", "r²SCAN+rVV10 single point on a slab in our DFT code, with a search for lower electronic states, 2 runs (84 to 87 atoms): 122 s each on 16 vCPUs (AMD EPYC).", "optB88-vdW single point on a slab in our DFT code, with a search for lower electronic states, 2 runs (84 to 87 atoms): 37 to 230 s each on 16 vCPUs (AMD EPYC).", "RPBE single point on a slab in our DFT code, with a search for lower electronic states, 2 runs (84 to 87 atoms): 27 to 451 s each on 16 vCPUs (AMD EPYC, Intel Xeon).", "searches for saddles and their ends with a learned potential, and not DFT (87 atoms): 37 s on one shared H100.", "rev-vdW-DF2 force constants of an adsorbate by finite differences in our DFT code (87 atoms): 848 s on 16 vCPUs (Intel Xeon)."]}